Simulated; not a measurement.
{"formula": "Tl4UO2(CO3)3", "space_group": "C2/c", "property": "Bader charges", "method": {"name": "r²SCAN, with Bader's analysis of the density", "program": "our DFT code", "known_error": "In our tests on over 100 crystals, our DFT code's and VASP's mean charges of an element differed by 0.01 e in the median, and by about 0.3 e at most, in perchlorates, where our DFT code's match a calculation with all the electrons."}, "notes": ["Sites are numbered by element in the order of the structure's list, and are given only where an element's atoms differ by 0.05 e or more.", "A Bader charge is not an oxidation state: in a salt it's usually smaller, and in an alloy it also counts how the atoms share the space.", "Our own script averages the atoms' charges, and gives any maximum of the density on a bond between two like atoms of a non-metal or metalloid to those atoms.", "The values leave out spin–orbit coupling.", "The remaining notes are on the crystal's structure and ground state.", "Where empty 5f levels set the gap, that in r²SCAN can be far narrower than a hybrid functional's, and we haven't tested it against measurement.", "With spin–orbit coupling a gap in r²SCAN is usually too narrow, so it needn't be nearer the real one than the gap without."], "caution": "The crystal's structure or ground state is in some doubt; see the notes after the results.", "structure": {"cell": {"a": 10.664, "b": 9.326, "c": 12.815, "beta": 95.22}, "sites": [["Tl", "8f", 0.1058, 0.1833, 0.0497], ["Tl", "8f", 0.1834, 0.3482, 0.3518], ["U", "4e", 0, 0.6957, 0.25], ["C", "4e", 0, 0.0029, 0.25], ["C", "8f", 0.1123, 0.4619, 0.5881], ["O", "4e", 0, 0.1378, 0.25], ["O", "8f", 0.0448, 0.0729, 0.6764], ["O", "8f", 0.0618, 0.4749, 0.1648], ["O", "8f", 0.0964, 0.3232, 0.5847], ["O", "8f", 0.1564, 0.3048, 0.8193], ["O", "8f", 0.1713, 0.4711, 0.0234]], "relaxed_in": "r²SCAN", "starting_structure": "a calculated one from the Materials Project"}, "values": {"mean_charges_e": {"Tl": 0.84, "U": 3.01, "C": 2.33, "O": -1.22}, "charges_of_unlike_sites_e": {"O1": -1.3, "O2": -1.25, "O3": -1.26, "O4": -1.26, "O5": -0.98, "O6": -1.29}, "mean_basin_volumes_Å3": {"Tl": 29.7, "U": 14.2, "C": 3.4, "O": 15.3}}, "ground_state": {"method": "r²SCAN", "program": "our DFT code", "energy_above_hull_meV_per_atom": 0, "magnetic_order": "none"}, "notes_on_the_results": {"notes": ["The remaining notes are on the crystal's structure and ground state.", "The ground state's band edges weren't searched for again with spin–orbit coupling, so its gap with that may be too wide."]}, "run_times": {"this_property": ["Our DFT code, r²SCAN single point with Bader charges (38 atoms, 72 k-points): 35 s on 16 vCPUs (AMD EPYC)."]}}